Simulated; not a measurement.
{"formula": "Tb(OH)2Cl", "space_group": "P2_1/m", "property": "relaxed structure and formation energy", "method": {"name": "r²SCAN", "program": "our DFT code", "known_error": "On layered and molecular crystals in our tests, it missed measured formation enthalpies by 0.09 eV per atom on average, and without dispersion forces made volumes 4% too large. Its competing phases and elements may have used any of our builds. Put on one zero, their energies agreed within 0.13 meV per atom in nine of ten, but about one magnetic run in fifty ended in another state."}, "notes": ["The hull is built from a list of measured and predicted phases of these elements, in the same method. Most of those were relaxed by a learned potential and then loosely by DFT, which in a few left the potential's cell as it was.", "The formation energy leaves out zero-point energy, which matters with so much hydrogen.", "A label such as O1 counts that element's sites, in the structure's order.", "Tb is calculated as trivalent, with its 4f electrons held in the core, so their moment and levels are left out. Its PAW file is pslibrary's, regenerated with an added f projector that was set by agreement with VASP.", "Holding 4f in the core leaves false steps in formation energy from one lanthanide to the next. In our tests against measurement, and relative to La₂O₃, the sesquioxides in plain r²SCAN are bound too weakly by 0.4 eV for each Pr, 0.25 for Nd and 0.1 for Sm, and too strongly by up to 0.1 for Tb to Er and 0.2 for Tm. Gd's and Lu's, with 4f in the valence, are 0.15 and 0.2 too weak on that scale. The steps are smaller in alloys. The energy above the hull mostly cancels these steps. A frozen 4f shell overstates the lanthanides' contraction. In our r²SCAN tests against measured cells, insulators' volumes were typically 2% too large with Pr or Nd and 1 to 2% too small with Dy to Tm, against 0.5% too large with Y, La or Lu. Tb's filled 4f level can really lie above the anions' bands, and narrow the gap greatly. Tb₂O₃'s measured optical gap is 3.8 eV (quoted by Gillen et al., arXiv:1208.0503), while in our test HSE06 gave 5.1 with Tb's 4f shell frozen.", "The gap in r²SCAN is usually too narrow, unless a real 4f level lies inside it."], "values": {"formation_energy_eV_per_atom": -2.32, "energy_above_hull_meV_per_atom": 0, "band_gap_eV": 5.26, "gap_is_direct": true, "least_direct_gap_eV": 5.26, "density_g_per_cm3": 5.3, "volume_Å3_per_atom": 11.92, "magnetic_order_without_4f_moments": "none", "dimensions_of_bonding": 2, "is_polar": false, "nearest_neighbours_Å": {"O–H": 0.97, "Tb–O": 2.34, "H–Cl": 2.48}, "neighbours": {"Tb": "6 O at 2.34 to 2.40 Å and 2 Cl at 2.87 Å [1 more Cl at 3.48 Å]", "O1": "1 H at 0.97 Å and 3 Tb (1 at 2.34 and 2 at 2.40 Å)", "O2": "1 H at 0.97 Å and 3 Tb (2 at 2.36 and 1 at 2.38 Å)", "H1": "1 O at 0.97 Å, facing 2 Cl at 2.48 Å (O–H···Cl 130°)", "H2": "1 O at 0.97 Å, facing 1 Cl at 2.59 Å (O–H···Cl 171°)", "Cl": "2 H at 2.48 Å (bonded to other atoms) and 2 Tb at 2.87 Å (Tb–Cl–Tb 79°)"}, "shortest_distances_of_other_pairs_Å": {"Tb–Tb": 3.66}, "lowest_mixture_of_other_formulas": [{"formula": "TbCl3·6H2O", "space_group": "P2/c", "share_of_atoms": 0.407, "formation_energy_eV_per_atom": -1.386, "structure_is_by_analogy": true}, {"formula": "TbOCl", "space_group": "P4/nmm", "share_of_atoms": 0.333, "formation_energy_eV_per_atom": -3.461, "structure_is_by_analogy": true}, {"formula": "Tb(OH)3", "space_group": "P6_3/m", "share_of_atoms": 0.259, "formation_energy_eV_per_atom": -2.12, "structure_is_from": "the Materials Project"}], "energy_above_that_mixture_meV_per_atom": -52}, "measured": ["Measured at 140 K: a = 6.152 Å, b = 3.709 Å, c = 6.659 Å and β = 110.28° (Zehnder et al., Inorganic Chemistry, 2010; COD 4315693). The relaxed volume is 0.3% larger. In the measured cell, the relaxed fractional coordinates put every atom but H within 0.06 Å of its measured place, and every H within 0.20 Å. A measured place of H is often rough, above all where it was found with X-rays, which hardly see H and put it too near the atom that it is bonded to.", "Measured: volume 11.88 Å³/atom (140 K, diffraction)."], "structure": {"cell": {"a": 6.183, "b": 3.656, "c": 6.654, "beta": 108.07}, "sites": [["Tb", "2e", 0.2094, 0.25, 0.383], ["O", "2e", 0.0538, 0.25, 0.6611], ["O", "2e", 0.603, 0.25, 0.4117], ["H", "2e", 0.156, 0.25, 0.8045], ["H", "2e", 0.6209, 0.25, 0.2724], ["Cl", "2e", 0.7365, 0.25, 0.9309]], "relaxed_in": "r²SCAN", "before_relaxation": {"source": "a measured one from the Crystallography Open Database", "space_group": "P2_1/m", "cell": {"a": 6.152, "b": 3.709, "c": 6.659, "beta": 110.28}, "sites": [["Tb", "2e", 0.2016, 0.25, 0.3767], ["O", "2e", 0.0619, 0.25, 0.6646], ["O", "2e", 0.6009, 0.25, 0.4135], ["H", "2e", 0.187, 0.25, 0.8042], ["H", "2e", 0.6189, 0.25, 0.273], ["Cl", "2e", 0.7416, 0.25, 0.9347]]}}, "notes_on_the_results": {"notes": ["DFT reaches this structure both by itself and after a learned potential has taken the relaxation's first steps. No distortion of lower symmetry was looked for, except any that an order of spins or orbitals brings, so the crystal may be unstable against one.", "Through its 6 O and 2 Cl, Tb shares faces with 2 Tb, and edges with 4 Tb.", "The strongest bonds, judged by their lengths, form layers, and the shortest contact between those is H–Cl at 2.48 Å. Between atoms other than H it is O–Cl at 3.20 Å.", "The formation energy is relative to hcp Tb (taken without spin, though weak 5d moments would lower that metal by about 20 meV per atom in r²SCAN with 4f frozen), O₂ molecules, H₂ molecules and Cl₂ molecules.", "Another structure of this formula, one built by analogy with a form of SmO₂H₂Cl, in space group Pnma, is level with the crystal, and has nearly the same volume.", "No moments survive from a start with parallel spins.", "The band gap is direct, at Γ."]}, "run_times": {"relaxation_and_ground_state": ["Our DFT code, r²SCAN single point, 2 runs (12 atoms, spin-polarised): 11 s (60 k-points) and 12 s (72 k-points) on 4 vCPUs (AMD EPYC).", "Our DFT code, r²SCAN relaxation, 4 runs (12 atoms): from 9 s (60 k-points, 2 steps) to 19 s (72 k-points, 9 steps) on 4 vCPUs (AMD EPYC), summing to 54 s.", "Our DFT code, r²SCAN relaxation (12 atoms, 240 k-points, 2 steps): 10 s on 16 vCPUs (AMD EPYC).", "Our DFT code, r²SCAN single point with band energies (12 atoms, 60 k-points, bands at 137 k-points): 7 s on 16 vCPUs (AMD EPYC).", "Our DFT code, r²SCAN single point with band energies (12 atoms, 60 k-points, bands at 5 k-points): 7 s on 4 vCPUs (AMD EPYC).", "Together these used 10 vCPU-minutes."]}}